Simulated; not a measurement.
{"material": "TiPt₃ on AlN(000-1)", "family": "contacts to nitride semiconductors", "design": {"semiconductor": "AlN", "face": "(000-1)", "contact": "TiPt3"}, "name": "TiPt₃ on AlN(000-1)", "semiconductor": "AlN", "semiconductor_face": "(000-1)", "contact": "TiPt3", "contact_structure": "relaxed from COD 1539263", "contact_space_group": "Pm-3m", "spin": "none, so any magnetic order is left out", "terminating_element": null, "segregated_element": null, "method": "Periodic cells of alternating semiconductor and contact, each with two interfaces and its own orientation of the contact, which takes the strain. The learned potential PET-MAD chose each cell's endings and arrangement. Our DFT code then relaxed all but the semiconductor's middle in r²SCAN (PAW, 480 eV). A barrier joins r²SCAN's Fermi level to the bulk's HSE06 band edges through the electrostatic potential in that middle, with spin–orbit coupling in the valence edge. It is the named face's, and the interface energy is the mean of that face's and the opposite one's. The interface energy is against the bulk semiconductor and the strained contact, whose strain energy is the learned potential's, at the chemical potentials given, which are in the middle of any range that is left free, and against the pure element for any added atoms. That with no reservoir has each cell at the potentials that favour it least, of those that the two crystals allow. A relaxation has settled once its forces are under 0.12 eV/Å and the next step promises under 0.03 eV, or once they are under 0.35 eV/Å and two steps have gained under 0.03 eV.", "check_against_measurements": {"summary": "This method failed its comparison with measurements on such contacts. Against published electron barriers of 13 contacts on GaN and AlN, it was 1.16 eV off (root mean square), though studies of n-type and p-type layers differ by more than that among themselves. Within one study, the difference between two contacts was 1.00 eV off, which is worse than the 0.42 eV of predicting none. AlGaN₂, BN, most compounds and interface energies are unchecked. That comparison came before the search was made to favour stoichiometric faces, and a rerun of most of its cases was still worse than predicting none. The calculated gaps of GaN and AlN are 3.15 and 5.61 eV, against a measured 3.43 (Liu et al., MRS Proceedings) and 6.02 (Physical Review B 82, 075208, 2010). So these values are this method's, and aren't known to be a real contact's.", "properties": {}}, "notes": ["on this polar face the barrier is rough, as the potential's slope in the semiconductor's middle is followed in a straight line to the face", "every interface is clean and at 0 K; the search lets the outer 3 to 4 Å of each crystal mix, which for a reactive metal can take up most or all of the contact, as that may be only 11 Å thick", "the search is short and can miss the lowest arrangement, and the barriers have no image lowering or band bending", "the k-mesh is shifted to leave out the zone's centre, so states at a band's very edge aren't sampled; a negative barrier means that the Fermi level lies in the band, and its size is rough", "VASP supplied the band edges' small steps from the k-mesh to the true extrema, and the spin–orbit shift", "in choosing the cells, any more or less N than a stoichiometric face has was priced at whichever end of the semiconductor's range of chemical potentials favours it least", "the search could add or remove outer atoms, so the element that meets the contact needn't be the one that usually ends this face"], "electron_barrier_eV": 2.59, "hole_barrier_eV": 3.01, "hse06_band_gap_eV": 5.61, "interface_energy_J_per_m2": 1.77, "interface_energy_with_no_reservoir_J_per_m2": 2.1, "values_are": "means over the cells", "cells_without_a_result": 0, "barrier_standard_error_eV": 0.19, "barrier_standard_error_is": "from the 0.27 eV by which such a contact's cells usually scatter", "chemical_potentials_against_the_elements_eV": {"Al": -1.63, "N": -1.63, "Ti": -1.84, "Pt": -0.61}, "cells": [{"contact_face": "(100)", "contact_strains_percent": [0.8, -3.0], "area_angstrom2": 75.2, "formula": "Al81N81Pt59Ti20", "electron_barrier_eV": 2.47, "hole_barrier_eV": 3.13, "interface_energy_J_per_m2": 1.86, "rough_electron_barrier_at_the_opposite_face_eV": 3.5, "k_mesh": [6, 2, 1], "largest_force_eV_per_angstrom": 0.091, "relaxation_settled": true, "thickest_mixed_layer_angstrom": 0.0, "contact_atoms": 79, "contact_atoms_over_3.6_angstrom_from_the_semiconductors": 60, "structure_from_the_learned_potential": {"lattice_angstrom": [[4.659, 2.69, 0.0], [-9.318, 10.759, 0.0], [-0.189, -1.14, 38.676]], "species": ["Pt", "Pt", "Pt", "Pt", "Pt", "Ti", "Ti", "Ti", "Ti", "Ti", "Pt", "Pt", "Pt", "Pt", "Pt", "Pt", "Pt", "Pt", "Pt", "Pt", "Al", "Al", "Al", "Al", "Al", "Al", "Al", "Al", "Al", "N", "N", "N", "N", "N", "N", "N", "N", "N", "Al", "Al", "Al", "Al", "Al", "Al", "Al", "Al", "Al", "N", "N", "N", "N", "N", "N", "N", "N", "N", "Al", "Al", "Al", "Al", "Al", "Al", "Al", "Al", "Al", "N", "N", "N", "N", "N", "N", "N", "N", "N", "Al", "Al", "Al", "Al", "Al", "Al", "Al", "Al", "Al", "N", "N", "N", "N", "N", "N", "N", "N", "N", "Al", "Al", "Al", "Al", "Al", "Al", "Al", "Al", "Al", "N", "N", "N", "N", "N", "N", "N", "N", "N", "Al", "Al", "Al", "Al", "Al", "Al", "Al", "Al", "Al", "N", "N", "N", "N", "N", "N", "N", "N", "N", "Al", "Al", "Al", "Al", "Al", "Al", "Al", "Al", "Al", "N", "N", "N", "N", "N", "N", "N", "N", "N", "Al", "Al", "Al", "Al", "Al", "Al", "Al", "Al", "Al", "N", "N", "N", "N", "N", "N", "N", "N", "N", "Al", "Al", "Al", "Al", "Al", "Al", "Al", "Al", "Al", "N", "N", "N", "N", "N", "N", "N", "N", "N", "Ti", "Ti", "Ti", "Ti", "Pt", "Pt", "Pt", "Pt", "Ti", "Pt", "Pt", "Pt", "Pt", "Pt", "Pt", "Pt", "Pt", "Pt", "Pt", "Pt", "Pt", "Pt", "Pt", "Pt", "Ti", "Ti", "Ti", "Ti", "Ti", "Pt", "Pt", "Pt", "Pt", "Pt", "Pt", "Pt", "Pt", "Pt", "Pt", "Pt", "Pt", "Pt", "Pt", "Pt", "Ti", "Ti", "Ti", "Ti", "Ti", "Pt", "Pt", "Pt", "Pt", "Pt", "Pt", "Pt", "Pt", "Pt", "Pt"], "cartesian_positions_angstrom": [[-3.4, 5.518, -14.574], [-6.19, 10.35, -14.572], [4.05, 3.376, -14.561], [0.335, 4.426, -14.556], [-2.479, 9.278, -14.545], [1.749, 1.995, -14.406], [-4.79, 7.938, -14.407], [-2.01, 3.125, -14.417], [-3.873, 11.719, -14.398], [-1.062, 6.846, -14.386], [-0.622, 8.707, -12.592], [-6.695, 8.473, -12.592], [0.749, 6.331, -12.581], [2.177, 3.891, -12.581], [-8.07, 10.849, -12.58], [-0.155, 2.544, -12.579], [-5.762, 12.236, -12.573], [-1.559, 4.948, -12.565], [-4.367, 9.81, -12.552], [-2.963, 7.372, -12.553], [-3.105, 5.384, -10.378], [-6.208, 10.754, -10.369], [-4.638, 8.082, -10.33], [4.644, 2.69, -10.299], [-1.536, 2.681, -10.292], [-0.01, 5.361, -10.29], [1.55, 2.707, -10.284], [-1.58, 8.072, -10.263], [-3.114, 10.733, -10.263], [-3.095, 3.583, -9.698], [-4.654, 6.282, -9.699], [1.557, 0.906, -9.696], [-6.205, 8.966, -9.694], [-4.659, 11.651, -9.683], [-1.557, 6.275, -9.68], [3.111, 3.586, -9.656], [0.001, 3.589, -9.65], [-3.11, 8.962, -9.636], [-3.104, 3.59, -7.766], [-4.656, 6.278, -7.766], [-7.761, 11.655, -7.765], [-6.21, 8.968, -7.763], [-1.556, 6.273, -7.759], [-4.663, 11.656, -7.76], [3.106, 3.587, -7.742], [0.0, 3.586, -7.738], [-3.11, 8.964, -7.732], [-3.108, 5.379, -7.18], [-9.313, 10.759, -7.179], [-6.212, 10.758, -7.18], [0.002, 5.384, -7.179], [-1.548, 8.067, -7.179], [-3.106, 10.764, -7.178], [-4.665, 8.065, -7.172], [1.554, 2.684, -7.172], [-1.557, 2.692, -7.172], [-6.211, 10.759, -5.27], [-4.661, 8.067, -5.266], [-3.105, 10.762, -5.269], [-3.106, 5.379, -5.27], [-1.55, 8.068, -5.27], [-1.555, 2.691, -5.265], [0.001, 5.382, -5.269], [0.003, -0.001, -5.27], [1.554, 2.687, -5.266], [1.553, 0.895, -4.682], [-6.212, 8.966, -4.683], [-4.66, 11.655, -4.684], [-4.658, 6.274, -4.682], [-3.106, 8.965, -4.688], [-3.107, 3.587, -4.682], [-1.553, 6.275, -4.685], [3.107, 3.586, -4.685], [0.0, 3.586, -4.685], [1.553, 0.897, -2.781], [-6.212, 8.966, -2.781], [-4.659, 11.656, -2.781], [-4.659, 6.276, -2.781], [-3.106, 8.966, -2.781], [-3.106, 3.586, -2.781], [-1.553, 6.276, -2.781], [3.106, 3.586, -2.781], [0.0, 3.586, -2.781], [-6.212, 10.759, -2.193], [-4.659, 8.069, -2.193], [-3.106, 10.759, -2.193], [-3.106, 5.38, -2.193], [-1.553, 8.069, -2.193], [-1.553, 2.69, -2.193], [0.0, 5.38, -2.193], [0.0, 0.0, -2.193], [1.553, 2.69, -2.193], [-6.212, 10.759, -0.294], [-4.659, 8.069, -0.294], [-3.106, 10.759, -0.294], [-3.106, 5.38, -0.294], [-1.553, 8.069, -0.294], [-1.553, 2.69, -0.294], [0.0, 5.38, -0.294], [0.0, 0.0, -0.294], [1.553, 2.69, -0.294], [1.553, 0.897, 0.294], [-6.212, 8.966, 0.294], [-4.659, 11.656, 0.294], [-4.659, 6.276, 0.294], [-3.106, 8.966, 0.294], [-3.106, 3.586, 0.294], [-1.553, 6.276, 0.294], [3.106, 3.586, 0.294], [0.0, 3.586, 0.294], [1.553, 0.897, 2.193], [-6.212, 8.966, 2.193], [-4.659, 11.656, 2.193], [-4.659, 6.276, 2.193], [-3.106, 8.966, 2.193], [-3.106, 3.586, 2.193], [-1.553, 6.276, 2.193], [3.106, 3.586, 2.193], [0.0, 3.586, 2.193], [-6.212, 10.759, 2.781], [-4.659, 8.069, 2.781], [-3.106, 10.759, 2.781], [-3.106, 5.38, 2.781], [-1.553, 8.069, 2.781], [-1.553, 2.69, 2.781], [0.0, 5.38, 2.781], [0.0, 0.0, 2.781], [1.553, 2.69, 2.781], [-6.216, 10.764, 4.677], [-4.659, 8.072, 4.674], [-3.108, 10.765, 4.677], [-3.104, 5.381, 4.667], [-1.55, 8.069, 4.668], [-1.549, 2.684, 4.678], [0.003, 5.377, 4.674], [0.0, -0.0, 4.672], [1.556, 2.684, 4.678], [1.544, 0.891, 5.304], [-6.214, 8.976, 5.277], [-4.667, 11.664, 5.292], [-4.658, 6.275, 5.27], [-3.102, 8.97, 5.266], [-3.101, 3.587, 5.267], [-1.553, 6.275, 5.27], [3.11, 3.574, 5.293], [0.008, 3.578, 5.279], [-3.099, 8.964, 7.148], [-3.105, 3.595, 7.149], [-6.213, 8.982, 7.163], [0.014, 3.578, 7.165], [-4.657, 6.274, 7.156], [-1.554, 6.277, 7.156], [3.11, 3.569, 7.183], [-4.672, 11.668, 7.182], [1.543, 0.891, 7.201], [-4.659, 8.073, 7.732], [0.004, 5.378, 7.736], [-3.117, 10.766, 7.746], [-1.554, 2.676, 7.747], [-1.546, 8.066, 7.771], [-3.104, 5.385, 7.776], [-6.217, 10.779, 7.815], [1.568, 2.675, 7.815], [4.654, 2.686, 7.88], [-4.659, 8.099, 9.606], [-3.075, 10.754, 9.61], [-1.54, 2.715, 9.61], [0.029, 5.363, 9.61], [-1.56, 8.062, 9.666], [-3.113, 5.372, 9.674], [-6.222, 10.76, 9.708], [1.551, 2.677, 9.709], [4.639, 2.677, 9.793], [-6.214, 8.97, 10.13], [0.004, 3.579, 10.129], [-3.111, 8.965, 10.164], [1.554, 6.263, 10.182], [-4.668, 6.312, 10.238], [-1.524, 6.25, 10.243], [-4.639, 11.607, 10.395], [3.074, 3.626, 10.396], [1.547, 0.891, 10.404], [-4.866, 6.629, 12.154], [-1.347, 5.908, 12.157], [2.545, 4.38, 12.176], [-4.264, 10.786, 12.181], [-0.088, 3.641, 12.263], [-6.212, 8.861, 12.266], [-2.785, 8.573, 12.271], [-3.312, 4.107, 12.285], [-7.792, 11.629, 12.422], [-0.351, 1.409, 14.063], [-8.267, 9.74, 14.075], [1.99, 2.748, 14.09], [-5.939, 11.099, 14.104], [-0.78, 7.614, 14.114], [-3.107, 6.27, 14.118], [0.617, 5.174, 14.404], [-4.522, 8.693, 14.407], [-1.708, 3.825, 14.447], [-2.191, 10.044, 14.451], [-2.608, 8.06, 16.246], [-3.634, 4.455, 16.246], [-5.45, 12.988, 16.14], [-6.428, 9.31, 16.261], [0.198, 3.214, 16.256], [-4.996, 6.832, 16.259], [-1.234, 5.692, 16.262], [-7.786, 11.635, 16.268], [-4.038, 10.536, 16.267], [2.459, 4.667, 16.262], [-3.114, 6.259, 18.24], [0.615, 5.184, 18.209], [-5.919, 11.122, 18.203], [-2.189, 10.032, 18.208], [-0.319, 1.402, 18.2], [-4.515, 8.686, 18.211], [-0.787, 7.607, 18.241], [2.021, 2.75, 18.201], [-8.257, 9.769, 18.203], [-1.718, 3.834, 18.207], [-2.655, 8.151, 20.191], [-3.577, 4.37, 20.195], [-5.445, 12.985, 20.185], [-6.379, 9.224, 20.18], [0.146, 3.3, 20.176], [-4.975, 6.782, 20.235], [-1.265, 5.735, 20.224], [-7.779, 11.64, 20.222], [-4.056, 10.568, 20.235], [2.478, 4.634, 20.241], [-3.12, 6.265, 22.159], [0.61, 5.178, 22.152], [-5.915, 11.105, 22.153], [-2.187, 10.026, 22.153], [-0.321, 1.422, 22.151], [-4.515, 8.678, 22.153], [-0.792, 7.606, 22.158], [2.008, 2.762, 22.151], [-8.243, 9.756, 22.152], [-1.716, 3.832, 22.154]]}, "structure_relaxed_in_r2scan": {"lattice_angstrom": [[4.659, 2.69, 0.0], [-9.318, 10.759, 0.0], [-0.126, -1.11, 38.701]], "species": ["Pt", "Pt", "Pt", "Pt", "Pt", "Ti", "Ti", "Ti", "Ti", "Ti", "Pt", "Pt", "Pt", "Pt", "Pt", "Pt", "Pt", "Pt", "Pt", "Pt", "Al", "Al", "Al", "Al", "Al", "Al", "Al", "Al", "Al", "N", "N", "N", "N", "N", "N", "N", "N", "N", "Al", "Al", "Al", "Al", "Al", "Al", "Al", "Al", "Al", "N", "N", "N", "N", "N", "N", "N", "N", "N", "Al", "Al", "Al", "Al", "Al", "Al", "Al", "Al", "Al", "N", "N", "N", "N", "N", "N", "N", "N", "N", "Al", "Al", "Al", "Al", "Al", "Al", "Al", "Al", "Al", "N", "N", "N", "N", "N", "N", "N", "N", "N", "Al", "Al", "Al", "Al", "Al", "Al", "Al", "Al", "Al", "N", "N", "N", "N", "N", "N", "N", "N", "N", "Al", "Al", "Al", "Al", "Al", "Al", "Al", "Al", "Al", "N", "N", "N", "N", "N", "N", "N", "N", "N", "Al", "Al", "Al", "Al", "Al", "Al", "Al", "Al", "Al", "N", "N", "N", "N", "N", "N", "N", "N", "N", "Al", "Al", "Al", "Al", "Al", "Al", "Al", "Al", "Al", "N", "N", "N", "N", "N", "N", "N", "N", "N", "Al", "Al", "Al", "Al", "Al", "Al", "Al", "Al", "Al", "N", "N", "N", "N", "N", "N", "N", "N", "N", "Ti", "Ti", "Ti", "Ti", "Pt", "Pt", "Pt", "Pt", "Ti", "Pt", "Pt", "Pt", "Pt", "Pt", "Pt", "Pt", "Pt", "Pt", "Pt", "Pt", "Pt", "Pt", "Pt", "Pt", "Ti", "Ti", "Ti", "Ti", "Ti", "Pt", "Pt", "Pt", "Pt", "Pt", "Pt", "Pt", "Pt", "Pt", "Pt", "Pt", "Pt", "Pt", "Pt", "Pt", "Ti", "Ti", "Ti", "Ti", "Ti", "Pt", "Pt", "Pt", "Pt", "Pt", "Pt", "Pt", "Pt", "Pt", "Pt"], "cartesian_positions_angstrom": [[-3.46, 5.49, -14.626], [-6.25, 10.328, -14.625], [3.982, 3.327, -14.624], [0.26, 4.4, -14.615], [-2.556, 9.231, -14.58], [1.667, 1.967, -14.439], [-4.866, 7.9, -14.426], [-2.074, 3.076, -14.441], [-3.945, 11.677, -14.437], [-1.137, 6.808, -14.433], [-0.689, 8.642, -12.631], [-6.789, 8.456, -12.635], [0.683, 6.297, -12.624], [2.105, 3.836, -12.636], [-8.141, 10.818, -12.622], [-0.238, 2.514, -12.633], [-5.811, 12.19, -12.592], [-1.623, 4.943, -12.59], [-4.441, 9.788, -12.571], [-3.02, 7.324, -12.565], [-3.069, 5.402, -10.359], [-6.181, 10.778, -10.353], [-4.602, 8.102, -10.304], [4.659, 2.672, -10.298], [-1.514, 2.678, -10.297], [-0.019, 5.384, -10.292], [1.558, 2.723, -10.295], [-1.565, 8.067, -10.266], [-3.113, 10.744, -10.269], [-3.081, 3.589, -9.707], [-4.636, 6.292, -9.7], [1.567, 0.916, -9.697], [-6.188, 8.975, -9.7], [-4.639, 11.654, -9.638], [-1.542, 6.292, -9.632], [3.13, 3.585, -9.651], [0.012, 3.606, -9.646], [-3.078, 8.979, -9.616], [-3.097, 3.593, -7.783], [-4.646, 6.282, -7.776], [-7.755, 11.659, -7.78], [-6.201, 8.972, -7.776], [-1.545, 6.28, -7.751], [-4.652, 11.659, -7.754], [3.115, 3.589, -7.756], [0.008, 3.592, -7.754], [-3.093, 8.972, -7.736], [-3.102, 5.38, -7.175], [-9.306, 10.766, -7.17], [-6.208, 10.76, -7.175], [0.014, 5.386, -7.17], [-1.536, 8.076, -7.164], [-3.092, 10.77, -7.165], [-4.654, 8.072, -7.173], [1.561, 2.689, -7.171], [-1.55, 2.696, -7.173], [-6.21, 10.76, -5.274], [-4.657, 8.07, -5.272], [-3.099, 10.765, -5.269], [-3.103, 5.38, -5.274], [-1.544, 8.072, -5.269], [-1.552, 2.693, -5.273], [0.007, 5.383, -5.272], [0.006, 0.004, -5.272], [1.558, 2.689, -5.272], [1.558, 0.898, -4.677], [-6.206, 8.969, -4.676], [-4.656, 11.658, -4.68], [-4.653, 6.279, -4.676], [-3.102, 8.968, -4.682], [-3.102, 3.589, -4.677], [-1.549, 6.277, -4.681], [3.11, 3.589, -4.68], [0.004, 3.588, -4.681], [1.553, 0.897, -2.781], [-6.212, 8.966, -2.781], [-4.659, 11.656, -2.781], [-4.659, 6.276, -2.781], [-3.106, 8.966, -2.781], [-3.106, 3.586, -2.781], [-1.553, 6.276, -2.781], [3.106, 3.586, -2.781], [0.0, 3.586, -2.781], [-6.212, 10.759, -2.193], [-4.659, 8.069, -2.193], [-3.106, 10.759, -2.193], [-3.106, 5.38, -2.193], [-1.553, 8.069, -2.193], [-1.553, 2.69, -2.193], [0.0, 5.38, -2.193], [0.0, 0.0, -2.193], [1.553, 2.69, -2.193], [-6.212, 10.759, -0.294], [-4.659, 8.069, -0.294], [-3.106, 10.759, -0.294], [-3.106, 5.38, -0.294], [-1.553, 8.069, -0.294], [-1.553, 2.69, -0.294], [0.0, 5.38, -0.294], [0.0, 0.0, -0.294], [1.553, 2.69, -0.294], [1.553, 0.897, 0.294], [-6.212, 8.966, 0.294], [-4.659, 11.656, 0.294], [-4.659, 6.276, 0.294], [-3.106, 8.966, 0.294], [-3.106, 3.586, 0.294], [-1.553, 6.276, 0.294], [3.106, 3.586, 0.294], [0.0, 3.586, 0.294], [1.553, 0.897, 2.193], [-6.212, 8.966, 2.193], [-4.659, 11.656, 2.193], [-4.659, 6.276, 2.193], [-3.106, 8.966, 2.193], [-3.106, 3.586, 2.193], [-1.553, 6.276, 2.193], [3.106, 3.586, 2.193], [0.0, 3.586, 2.193], [-6.212, 10.759, 2.781], [-4.659, 8.069, 2.781], [-3.106, 10.759, 2.781], [-3.106, 5.38, 2.781], [-1.553, 8.069, 2.781], [-1.553, 2.69, 2.781], [0.0, 5.38, 2.781], [0.0, 0.0, 2.781], [1.553, 2.69, 2.781], [-6.216, 10.766, 4.68], [-4.659, 8.073, 4.678], [-3.107, 10.765, 4.681], [-3.104, 5.381, 4.667], [-1.55, 8.069, 4.669], [-1.548, 2.686, 4.682], [0.004, 5.377, 4.678], [0.001, 0.0, 4.675], [1.557, 2.683, 4.681], [1.545, 0.892, 5.302], [-6.214, 8.979, 5.272], [-4.666, 11.666, 5.288], [-4.657, 6.276, 5.26], [-3.099, 8.969, 5.262], [-3.1, 3.59, 5.263], [-1.552, 6.275, 5.261], [3.111, 3.576, 5.288], [0.01, 3.579, 5.276], [-3.094, 8.96, 7.153], [-3.105, 3.599, 7.153], [-6.213, 8.986, 7.166], [0.017, 3.576, 7.172], [-4.654, 6.274, 7.15], [-1.551, 6.275, 7.15], [3.114, 3.571, 7.186], [-4.669, 11.671, 7.186], [1.547, 0.892, 7.207], [-4.661, 8.072, 7.712], [0.005, 5.379, 7.721], [-3.116, 10.764, 7.731], [-1.556, 2.68, 7.734], [-1.536, 8.059, 7.754], [-3.103, 5.394, 7.767], [-6.212, 10.782, 7.806], [1.574, 2.677, 7.804], [4.657, 2.689, 7.874], [-4.66, 8.102, 9.593], [-3.068, 10.742, 9.604], [-1.548, 2.729, 9.608], [0.034, 5.364, 9.604], [-1.547, 8.047, 9.662], [-3.118, 5.387, 9.682], [-6.212, 10.757, 9.719], [1.557, 2.689, 9.716], [4.642, 2.684, 9.807], [-6.213, 8.967, 10.111], [0.004, 3.581, 10.099], [-3.097, 8.944, 10.114], [1.545, 6.284, 10.163], [-4.683, 6.33, 10.229], [-1.514, 6.232, 10.246], [-4.622, 11.598, 10.383], [3.072, 3.648, 10.384], [1.56, 0.901, 10.385], [-4.879, 6.626, 12.157], [-1.345, 5.866, 12.166], [2.567, 4.396, 12.192], [-4.247, 10.82, 12.196], [-0.026, 3.55, 12.222], [-6.284, 9.018, 12.243], [-2.859, 8.533, 12.217], [-3.417, 4.155, 12.262], [-7.748, 11.627, 12.381], [-0.337, 1.402, 14.065], [-8.266, 9.753, 14.106], [2.003, 2.754, 14.094], [-5.925, 11.105, 14.135], [-0.797, 7.605, 14.106], [-3.123, 6.266, 14.112], [0.611, 5.166, 14.338], [-4.53, 8.686, 14.352], [-1.712, 3.82, 14.358], [-2.193, 10.036, 14.362], [-2.62, 8.07, 16.217], [-3.626, 4.434, 16.217], [-5.453, 12.989, 16.156], [-6.418, 9.276, 16.236], [0.178, 3.232, 16.223], [-4.998, 6.811, 16.202], [-1.248, 5.701, 16.206], [-7.787, 11.634, 16.231], [-4.042, 10.541, 16.216], [2.46, 4.657, 16.208], [-3.122, 6.254, 18.209], [0.607, 5.179, 18.17], [-5.923, 11.11, 18.181], [-2.193, 10.021, 18.171], [-0.325, 1.404, 18.174], [-4.52, 8.68, 18.174], [-0.792, 7.599, 18.209], [2.011, 2.751, 18.174], [-8.257, 9.761, 18.18], [-1.725, 3.833, 18.169], [-2.662, 8.149, 20.158], [-3.584, 4.366, 20.164], [-5.452, 12.983, 20.157], [-6.383, 9.208, 20.154], [0.137, 3.299, 20.146], [-4.983, 6.785, 20.209], [-1.265, 5.725, 20.206], [-7.782, 11.637, 20.204], [-4.057, 10.559, 20.212], [2.47, 4.637, 20.21], [-3.126, 6.26, 22.127], [0.6, 5.178, 22.12], [-5.921, 11.096, 22.114], [-2.194, 10.015, 22.131], [-0.325, 1.416, 22.117], [-4.52, 8.67, 22.127], [-0.801, 7.605, 22.13], [2.002, 2.763, 22.115], [-8.249, 9.748, 22.119], [-1.724, 3.831, 22.121]]}}, {"contact_face": "(111)", "contact_strains_percent": [-3.0, -3.0], "area_angstrom2": 25.1, "formula": "Al27N27Pt15Ti6", "electron_barrier_eV": 2.71, "hole_barrier_eV": 2.89, "interface_energy_J_per_m2": 1.67, "rough_electron_barrier_at_the_opposite_face_eV": 3.26, "k_mesh": [6, 6, 1], "largest_force_eV_per_angstrom": 0.085, "relaxation_settled": true, "thickest_mixed_layer_angstrom": 0.0, "contact_atoms": 21, "contact_atoms_over_3.6_angstrom_from_the_semiconductors": 13, "structure_from_the_learned_potential": {"lattice_angstrom": [[4.659, 2.69, 0.0], [-4.659, 2.69, 0.0], [-1.559, 0.894, 35.847]], "species": ["Ti", "Pt", "Pt", "Pt", "Ti", "Pt", "Pt", "Pt", "Al", "Al", "Al", "N", "N", "N", "Al", "Al", "Al", "N", "N", "N", "Al", "Al", "Al", "N", "N", "N", "Al", "Al", "Al", "N", "N", "N", "Al", "Al", "Al", "N", "N", "N", "Al", "Al", "Al", "N", "N", "N", "Al", "Al", "Al", "N", "N", "N", "Al", "Al", "Al", "N", "N", "N", "Al", "Al", "Al", "N", "N", "N", "Ti", "Pt", "Pt", "Pt", "Ti", "Pt", "Pt", "Ti", "Pt", "Pt", "Pt", "Ti", "Pt"], "cartesian_positions_angstrom": [[-3.108, 3.583, -14.979], [-0.765, 2.231, -15.072], [-0.788, 4.926, -15.074], [1.557, 3.599, -15.071], [3.102, 3.584, -12.852], [-1.539, 3.564, -12.679], [0.784, 2.263, -12.678], [0.749, 4.926, -12.679], [1.51, 2.642, -10.283], [-1.57, 2.75, -10.282], [-4.596, 2.675, -10.281], [3.106, 3.585, -9.8], [0.001, 3.586, -9.635], [-3.104, 3.586, -9.596], [-1.554, 0.897, -7.794], [0.0, 3.586, -7.737], [1.553, 0.896, -7.72], [-1.549, 2.673, -7.176], [1.565, 2.7, -7.176], [4.643, 2.695, -7.177], [-1.551, 2.682, -5.268], [-0.006, 0.002, -5.268], [1.559, 2.694, -5.268], [1.553, 0.896, -4.692], [-1.553, 0.896, -4.676], [-0.0, 3.586, -4.688], [1.553, 0.897, -2.781], [-1.553, 0.897, -2.781], [0.0, 3.586, -2.781], [-1.553, 2.69, -2.193], [0.0, 0.0, -2.193], [1.553, 2.69, -2.193], [-1.553, 2.69, -0.294], [0.0, 0.0, -0.294], [1.553, 2.69, -0.294], [1.553, 0.897, 0.294], [-1.553, 0.897, 0.294], [0.0, 3.586, 0.294], [1.553, 0.897, 2.193], [-1.553, 0.897, 2.193], [0.0, 3.586, 2.193], [-1.553, 2.69, 2.781], [0.0, 0.0, 2.781], [1.553, 2.69, 2.781], [-1.551, 2.691, 4.67], [-0.0, 0.001, 4.67], [1.554, 2.688, 4.67], [1.553, 0.893, 5.282], [-1.556, 0.898, 5.282], [0.004, 3.588, 5.282], [0.01, 3.592, 7.162], [-1.562, 0.902, 7.162], [-3.106, 3.575, 7.162], [-1.533, 2.702, 7.779], [1.554, 2.666, 7.78], [4.639, 2.701, 7.779], [4.562, 2.743, 9.653], [-1.455, 2.748, 9.653], [1.556, 2.578, 9.654], [-1.657, 0.96, 10.295], [0.108, 3.646, 10.296], [-3.107, 3.463, 10.296], [1.554, 4.483, 11.507], [2.325, 3.115, 13.666], [-0.02, 4.491, 13.667], [-2.316, 3.144, 13.67], [-0.003, 1.792, 13.958], [-0.773, 3.139, 16.152], [1.548, 1.785, 16.157], [1.547, 4.478, 15.805], [3.873, 3.14, 16.157], [0.767, 0.446, 18.469], [-1.562, 1.795, 18.463], [3.097, 1.79, 18.466], [0.77, 3.136, 18.47]]}, "structure_relaxed_in_r2scan": {"lattice_angstrom": [[4.659, 2.69, 0.0], [-4.659, 2.69, 0.0], [-1.579, 0.894, 35.788]], "species": ["Ti", "Pt", "Pt", "Pt", "Ti", "Pt", "Pt", "Pt", "Al", "Al", "Al", "N", "N", "N", "Al", "Al", "Al", "N", "N", "N", "Al", "Al", "Al", "N", "N", "N", "Al", "Al", "Al", "N", "N", "N", "Al", "Al", "Al", "N", "N", "N", "Al", "Al", "Al", "N", "N", "N", "Al", "Al", "Al", "N", "N", "N", "Al", "Al", "Al", "N", "N", "N", "Al", "Al", "Al", "N", "N", "N", "Ti", "Pt", "Pt", "Pt", "Ti", "Pt", "Pt", "Ti", "Pt", "Pt", "Pt", "Ti", "Pt"], "cartesian_positions_angstrom": [[-3.102, 3.589, -14.943], [-0.762, 2.236, -15.093], [-0.788, 4.924, -15.092], [1.557, 3.604, -15.092], [3.101, 3.587, -12.854], [-1.534, 3.555, -12.696], [0.798, 2.273, -12.696], [0.742, 4.94, -12.698], [1.496, 2.65, -10.29], [-1.558, 2.758, -10.291], [-4.597, 2.662, -10.291], [3.105, 3.586, -9.802], [-0.0, 3.587, -9.614], [-3.106, 3.586, -9.6], [-1.554, 0.897, -7.813], [-0.0, 3.587, -7.742], [1.553, 0.897, -7.734], [-1.552, 2.673, -7.172], [1.566, 2.7, -7.173], [4.643, 2.698, -7.173], [-1.553, 2.681, -5.274], [-0.008, 0.006, -5.274], [1.561, 2.693, -5.274], [1.553, 0.896, -4.683], [-1.554, 0.897, -4.668], [0.001, 3.587, -4.686], [1.553, 0.897, -2.781], [-1.553, 0.897, -2.781], [0.0, 3.586, -2.781], [-1.553, 2.69, -2.193], [0.0, 0.0, -2.193], [1.553, 2.69, -2.193], [-1.553, 2.69, -0.294], [0.0, 0.0, -0.294], [1.553, 2.69, -0.294], [1.553, 0.897, 0.294], [-1.553, 0.897, 0.294], [0.0, 3.586, 0.294], [1.553, 0.897, 2.193], [-1.553, 0.897, 2.193], [0.0, 3.586, 2.193], [-1.553, 2.69, 2.781], [0.0, 0.0, 2.781], [1.553, 2.69, 2.781], [-1.551, 2.69, 4.68], [-0.001, 0.001, 4.68], [1.552, 2.688, 4.68], [1.554, 0.893, 5.27], [-1.556, 0.898, 5.27], [0.003, 3.589, 5.27], [0.011, 3.591, 7.169], [-1.563, 0.904, 7.168], [-3.107, 3.574, 7.168], [-1.534, 2.703, 7.755], [1.555, 2.666, 7.755], [4.638, 2.699, 7.755], [4.567, 2.74, 9.652], [-1.464, 2.744, 9.652], [1.555, 2.584, 9.651], [-1.654, 0.957, 10.256], [0.103, 3.642, 10.256], [-3.109, 3.469, 10.256], [1.552, 4.479, 11.549], [2.33, 3.126, 13.646], [-0.012, 4.492, 13.644], [-2.316, 3.144, 13.645], [0.008, 1.795, 13.869], [-0.775, 3.142, 16.097], [1.553, 1.79, 16.099], [1.547, 4.483, 15.825], [3.878, 3.138, 16.099], [0.767, 0.449, 18.397], [-1.563, 1.793, 18.398], [3.093, 1.793, 18.392], [0.765, 3.141, 18.396]]}}], "notes_on_the_results": {"notes": ["the search could add or remove atoms at the chemical potentials given, as if from a reservoir, and the interface energy includes what that gained; had the two crystals been their only source, with pure elements left over, the same cells would give 2.10 J/m², or less if those elements reacted in turn"]}, "run_times": ["structure search with the learned potential PET-MAD, 3 runs (75 to 241 atoms): 394 to 1,078 s each on 16 vCPUs (AMD EPYC).", "r²SCAN relaxation in our DFT code, 2 runs (75 to 241 atoms): 116 to 1,080 s each on 16 vCPUs (AMD EPYC).", "r²SCAN single point in our DFT code (241 atoms): 1,758 s on 16 vCPUs (AMD EPYC).", "r²SCAN single point in our DFT code (75 atoms): 69 s on 16 vCPUs (AMD EPYC)."]}